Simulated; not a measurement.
{"formula": "CeRhAs", "space_group": "Pnma", "property": "the elastic constants, and the bulk, shear and Young's moduli", "method": {"name": "small strains, starting from the crystal as relaxed in vdW-DF-cx", "program": "VASP 6.6.1", "run_in": "vdW-DF-cx", "as_run": ["VASP strained the relaxed crystal, in vdW-DF-cx."], "by_quantity": ["bulk modulus: vdW-DF-cx, Hill's mean"], "in_general": "The cell is strained slightly along each independent direction, its atoms are relaxed, and the elastic constants are read from the stresses, in the ground state's own method and magnetic order. The moduli are Hill's means for a dense polycrystal at 0 K. They say how a perfect crystal gives at first, and nothing of when it yields or breaks. Our DFT code, VASP or ABINIT gives the forces and stresses, and our own scripts fit the constants to them. Outside our DFT code they also relax the atoms, and they correct VASP's stress for its cutoff."}, "notes": ["VASP strained the relaxed crystal, in vdW-DF-cx."], "caution": "Some of these results are doubtful; see the notes after them.", "values": {"bulk_modulus_in_GPa": 100, "shear_modulus_in_GPa": 35, "Young's_modulus_in_GPa": 93}, "structure": {"cell": {"a": 7.324, "b": 4.341, "c": 7.301}, "sites": [["Ce", "4c", -0.0093, 0.25, 0.2216], ["Rh", "4c", 0.2399, 0.25, 0.5737], ["As", "4c", 0.2898, 0.25, 0.9111]], "relaxed_in": "vdW-DF-cx", "starting_structure": "a measured one from the Crystallography Open Database"}, "notes_on_the_results": {"notes": ["Elastic constants in GPa (atoms relaxed under strains of about 2%, x along a and y in the plane of a and b): C₁₁ = 75.3, C₁₂ = 75.2, C₁₃ = 96.9, C₂₂ = 212, C₂₃ = 155, C₃₃ = 226, C₄₄ = 41.7, C₅₅ = 45.4, C₆₆ = 45.6.", "A polycrystal, by Hill's mean: bulk modulus 99.7 GPa, shear modulus 34.7 GPa, Young's modulus 93.2 GPa, Poisson's ratio 0.34. The crystal is so anisotropic that the mean is only a rough guide, since Reuss's and Voigt's bounds put the bulk modulus between 69.6 and 130 GPa.", "A strain moves atoms by up to 0.09 Å, so a constant may depend on the strain's size."]}, "run_times": {"this_calculation": ["The learned potential PET-OMat, finite-difference Hessian to precondition DFT's relaxation, 7 runs (12 atoms): 12 to 15 s each on 4 vCPUs (AMD EPYC), summing to 97 s.", "VASP, vdW-DF-cx relaxation in a fixed cell for the elastic constants, 7 runs (12 atoms, 832 k-points): from 42 min (2 steps) to 2.2 h (3 steps) on 16 vCPUs, summing to 11 h.", "VASP, vdW-DF-cx single point for the elastic constants (12 atoms, 832 k-points): 37 min on 16 vCPUs (AMD EPYC).", "Together these used 183 vCPU-hours."]}}